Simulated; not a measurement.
{"formula": "Sr5Ta4O15", "space_group": "P-3c1", "property": "barrier to an ion's migration", "of": {"ion": "Sr", "charge": 2, "mechanism": "vacancy", "path": "the easiest"}, "method": {"name": "HSE06 in a supercell, on paths from nudged elastic bands in the learned potential PET-MAD", "program": "The DFT code, with UPET 0.3.1 and ASE 3.30 for the paths", "known_error": "In our tests on 21 barriers of charged defects in insulators, nearly all of them vacancies, HSE06 missed the measured one by 0.16 eV on average and was too low in 17, where r²SCAN missed by 0.13 eV."}, "notes": ["The barrier is the least energy, above the lowest form of one isolated vacancy, at which the hops that were found join into an endless path. The energy to make the vacancy, its binding to other defects, and zero-point motion are left out.", "The supercell has 144 atoms and repeats every 9.8 Å, with the crystal's lattice held. The vacancy is made by removing Sr²⁺, against a uniform background charge, so no polaron goes with it. The lattice is r²SCAN's, and HSE06's own could give another barrier. The potential has no notion of charge, so its own energies may be those of another charge.", "The potential's own figures come from structures that the learned potential PET-MAD relaxed and DFT didn't. The potential was trained on r²SCAN, and has no notion of charge.", "HSE06 samples the supercell's whole zone with one special k-point.", "An element's sites are numbered in the order in which the structure lists them.", "The search follows a limited number of forms and hops, and can miss a lower path.", "Fixed settings of the search for hops, unless a run says otherwise: BFGS relaxes the defect's forms to 0.015 eV/Å or for 150 steps, whichever comes first. Each hop is first relaxed halfway along, in up to 5 of the roomiest ways past the atoms in between. Only hops that may bear on a barrier, and a few more, get a band, by one of those ways. Another way gets one only if its middle lies below that band's top, so a lower way can be missed. A band starts with 5 to 9 images between its ends, and has springs of 1 eV/Å² and the improved tangent. FIRE moves it to 0.3 eV/Å or for 25 steps, and then, with its top image climbing and looser limits for the others, to 0.04 eV/Å or for 80 steps. A band that passes a resting place is split there. A top image that hasn't settled is then moved on its own, by BFGS. A hop is given up if its ends relax to other places, if over 0.12 eV/Å is left on its top image, or if an atom jumps over 2.2 Å between images. In a larger cell BFGS relaxes each form and saddle to 0.01 eV/Å or for 110 steps, with a saddle kept from moving along its unstable mode, or along its band if none is found. It counts as lost there if its fastest atom's distance to one of its 4 nearest neighbours changes by over 0.3 Å. Any band still running 120 minutes into the search is stopped, and so is any relaxation at 180 minutes.", "Fixed settings of the denser bands in PET-MAD: up to 12 hops that still have no saddle, and may decide the easiest path or the barrier that was asked for, get such bands from two starts, and keep the lower. Those have 7 to 35 images between their ends, whatever number the run has set, and springs of 5 eV/Å². FIRE moves them whole for up to 250 steps, and only then do their top images climb, by BFGS. They are given up 220 minutes into the search, and in this potential the search's other two limits on time are 180 minutes longer than usual.", "Fixed settings of DFT's correction of a hop: it takes up to 10 quasi-Newton steps, which start from the potential's force constants and move no atom over 0.2 Å. They end once the next is predicted to change the energy by under 0.02 eV, or 0.06 after the last that is allowed, and that change is added. A saddle whose first forces reach 0.15 eV/Å (rms) is also tested by a step off it, if any step is left. HSE06 takes its own such steps after the semilocal functional's, from that one's geometry and force constants wherever it has settled the cell.", "The values leave out spin–orbit coupling.", "The remaining notes are on the crystal's structure and ground state.", "In a wide-gap oxide of Ti, V, Nb, Ta, Mo or W, the gap in r²SCAN is typically 0 to 15% below the measured edge of absorption, by our tests."], "caution": "Some of these results are doubtful; see the notes after them.", "values": {"barrier_eV": 0.61, "path_crosses_the_crystal": "in the ab plane", "hops_calculated_in_DFT": [{"between": "Sr2 and Sr2", "length_Å": 3.52, "saddle_above_the_lowest_form_eV": 0.61}], "energy_above_the_lowest_form_eV": {"Sr2": 0.0, "Sr1": 0.04}, "neighbours_of_the_moving_ion": {"at_the_limiting_saddle": "4 O at 2.28 to 2.46 Å", "nearest_other_atom_there": "O at 3.09 Å", "nearest_O_there_had_they_not_moved": "1.86 to 2.35 Å", "nearest_O_when_it_is_on_its_lattice_site": "6 at 2.56 Å"}, "by_the_learned_potential_alone": {"barrier_without_size_correction_eV": 0.83, "energies_along_the_limiting_hop_without_size_correction_eV": [0.08, 0.24, 0.6, 0.83, 0.6, 0.25, 0.1], "limiting_hop_bows_by_Å": 0.0}}, "structure": {"cell": {"a": 5.661, "c": 23.057}, "sites": [["Sr", "2a", 0, 0, 0.25], ["Sr", "4d", "1/3", "2/3", 0.0281], ["Sr", "4d", "1/3", "2/3", 0.3601], ["Ta", "4c", 0, 0, 0.0921], ["Ta", "4d", "1/3", "2/3", 0.1978], ["O", "6f", 0.4594, 0, 0.25], ["O", "12g", 0.1012, 0.3317, 0.4439], ["O", "12g", 0.1209, 0.3304, 0.6546]], "relaxed_in": "r²SCAN", "starting_structure": "a calculated one from the Materials Project"}, "ground_state": {"method": "r²SCAN", "program": "dft", "energy_above_hull_meV_per_atom": 0, "magnetic_order": "none"}, "notes_on_the_results": {"notes": ["As the potential relaxes it in this supercell, without DFT, the vacancy is lowest at Sr1. It is 0.08 eV higher at Sr2 and 0.31 eV higher at Sr3.", "The potential's figures are counted from its own lowest form, which it puts 0.08 eV below the one that is lowest in HSE06.", "The barrier isn't corrected for the strain between the defect and its periodic copies, which is often worth 0.1 eV. The potential's correction, from a cell of 288 atoms (9.8 Å), wasn't applied, since the potential misses HSE06's energy for a form or saddle here by over 0.2 eV. With the larger cell's energies, the potential's own barrier would go from 0.83 to 0.69 eV. No elastic band was run there, and its forms and saddles were only relaxed again, so one of them may have turned into another. By a sum over point charges, the charge's interaction with its copies makes the barrier too high by about 0.8 eV divided by the static permittivity, which wasn't calculated.", "For comparison, r²SCAN by the DFT code puts the limiting saddle 0.71 eV above the same form of the vacancy, in the same supercell, where HSE06 has 0.61. r²SCAN's forces were already small for the vacancy and the saddle, which it left as the potential had relaxed them.", "On the vacancy as the potential had relaxed it, HSE06 found forces of 0.14 eV/Å (rms), and took 1 step, which moved atoms by up to 0.06 Å. On the saddle as the potential had relaxed it, HSE06 found forces of 0.14 eV/Å (rms), and took 1 step, which moved atoms by up to 0.05 Å.", "Of 7 candidate hops, the potential has a finished band for 4. The search dropped 3 of the 7 beforehand, for lying over about 5 eV halfway or for sliding to another resting place. With no correction for the cell's size, it has the limiting hop's top at 0.83 eV. The lowest hops that this calculation left to the potential are one from Sr2 to Sr3, of 4.16 Å, with its top at 3.09 eV; one from Sr2 to Sr3, of 3.87 Å along c, at 3.26 eV; one from Sr1 to Sr3, of 4.14 Å, at 4.28 eV.", "HSE06's barrier was sought only for the easiest path. In the semilocal functional, the easiest path takes 0.67 eV, and joining hops into one network in all three directions takes 4.23 eV, by a calculation that rests partly on structures which only the potential relaxed.", "In the supercell the potential has 0.83 eV for the saddle that limits its own easiest path, and on the same structures, with no atom moved, a second potential, PET-OMat, has 1.19 eV.", "The remaining notes are on the crystal's structure and ground state.", "Learned potentials relaxed some other structures of this formula and put them higher, and DFT didn't calculate them, so one may still be lower."]}, "run_times": {"this_property": ["HSE06 single point (48 atoms, 4 k-points): 14 s on 16 vCPUs (AMD EPYC).", "HSE06 single point, 6 runs (143 atoms, 1 k-point, charged cell): 70 s to 1.7 min each on 32 vCPUs, summing to 8.2 min.", "r²SCAN single point (48 atoms, 4 k-points): 15 s on 4 vCPUs (Intel Xeon).", "r²SCAN single point, 3 runs (143 atoms, 1 k-point, charged cell): 21 to 22 s each on 16 vCPUs (AMD EPYC), summing to 65 s.", "The learned potential PET-MAD, relaxations and nudged elastic bands for a vacancy's hops, then single points of the smaller cell in PET-OMat (143 atoms, at least 4 paths, minima and saddles relaxed again with 287 atoms): 11 min on 16 vCPUs (AMD EPYC).", "The learned potential PET-MAD, finite-difference Hessian to precondition DFT's steps, 3 runs (143 atoms): 5.8 to 7.0 min each on 4 vCPUs (AMD EPYC), summing to 20 min.", "Together these used 8.9 vCPU-hours."]}}